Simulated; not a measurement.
{"formula": "La5O2NS4", "space_group": "C2/m", "property": "point defect", "of": {"defect": "N vacancy"}, "method": {"name": "r²SCAN supercell at one k-point, searched from several starting structures in PBEsol, corrected for its size, and set against HSE06's band edges", "program": "VASP 6.6.1, with our DFT code for the band edges and the permittivity, our DFT code for the search for higher spins, and pydefect 0.10.1 for the correction", "known_error": "Seven anion vacancies' levels were 0.6 eV from measured ones on average; formation energies were 0.5 eV off for Schottky and Frenkel pairs, nearly all in halides, and a like calculation of neutral oxygen vacancies was 0.8 eV off."}, "notes": ["Charges from +3 to +1 were calculated, in a supercell of 72 atoms whose images lie 10.0 Å apart. There, at one mean-value k-point, away from Γ, VASP relaxed six defect structures with PBEsol, and then, with r²SCAN, the best at each charge that the defect held. A relaxation stops, often at its first step in the second functional, once it is predicted to gain under 4 meV more in the first or 8 meV in the second, and that gain is counted. One that runs out of steps may have up to 50 meV left. The size correction (after Kumagai and Oba) uses a static permittivity of 19 to 21 by axis.", "The remaining notes are on the crystal's structure and ground state.", "The gap in r²SCAN is typically 20 to 30% too narrow, by our tests."], "caution": "Some of these results are doubtful; see the notes after them.", "structure": {"cell": {"a": 15.784, "b": 4.097, "c": 16.79, "beta": 101.04}, "sites": [["La", "4i", 0.0165, 0, 0.1673], ["La", "4i", 0.0778, 0, 0.5933], ["La", "4i", 0.2667, 0, 0.2064], ["La", "4i", 0.3592, 0, 0.5859], ["La", "4i", 0.3756, 0, 0.9755], ["O", "4i", 0.1379, 0, 0.0964], ["O", "4i", 0.4966, 0, 0.0857], ["N", "4i", 0.0728, 0, 0.4504], ["S", "4i", 0.1785, 0, 0.9005], ["S", "4i", 0.2869, 0, 0.4058], ["S", "4i", 0.3424, 0, 0.7567], ["S", "4i", 0.453, 0, 0.2836]], "relaxed_in": "r²SCAN", "starting_structure": "a calculated one from the Materials Project"}, "values": {"host_band_gap_eV": 2.27, "stable_charges": [3, 2, 1, 0], "further_charges_may_be_stable": true, "transition_levels": [{"charges": "+3/+2", "above_valence_band_eV": 1.05, "below_conduction_band_eV": 1.22}, {"charges": "+2/+1", "above_valence_band_eV": 1.91, "below_conduction_band_eV": 0.36}, {"charges": "+1/0", "above_valence_band_eV": null, "below_conduction_band_eV": null}], "formation_energy_with_fermi_level_at_valence_band_top_eV": {"+3": -3.48, "+2": -2.43, "+1": -0.52, "0": null}, "formation_energy_with_fermi_level_in_mid_gap_eV": -0.16, "growth_for_these_energies": {"favours_the_defect": "most", "chemical_potentials_from_elements_at_0_K_eV": {"N": -1.79}, "in_equilibrium_with": ["solid La₂O₂S from the Materials Project", "solid LaS from the Materials Project"]}, "opposite_growth": {"chemical_potentials_from_elements_at_0_K_eV": {"N": -1.03}, "in_equilibrium_with": ["N₂ gas at 1000 K and 1 bar"], "adds_to_formation_energy_eV": 0.76}, "unpaired_electrons": {"+3": 0, "+2": 1, "+1": null}, "capture_of_a_carrier": {"charge_before": 3, "captures": "electron", "zero_phonon_line_eV": 1.22, "relaxation_energy_eV": null, "mean_phonon_energy_meV": null, "huang_rhys_factor": null, "classical_barrier_to_nonradiative_capture_eV": null, "emission_peak_if_radiative_eV": null, "emission_width_at_300_K_eV": null}}, "ground_state": {"method": "r²SCAN", "program": "our DFT code", "energy_above_hull_meV_per_atom": 3, "magnetic_order": "none"}, "notes_on_the_results": {"notes": ["Aligned by the mean electrostatic potential, HSE06's valence-band top lies 0.40 eV below r²SCAN's, and its conduction-band bottom 0.16 eV above r²SCAN's, whose gap is 1.71 eV with the supercell's settings. Unless it is said below, a deep level stays put while those edges move, so its depth changes by that edge's shift.", "The level (+1/0) isn't given: a further electron may well be held like the one before it, but this method can't show how deeply. It isn't known whether the defect can turn negative.", "At a charge of +3, its 4 nearest La (at first 2.35 to 2.44 Å away) move about 0.3 Å outwards. At a charge of +2, with one unpaired electron and 86% of the atoms' spin on four La, its 4 nearest La (at first 2.35 to 2.44 Å away) move about 0.2 Å outwards. At a charge of +1, with two unpaired electrons and 63% of the atoms' spin on four La, its 4 nearest La (at first 2.35 to 2.44 Å away) move about 0.2 Å outwards.", "These energies put the crystal 3 meV per atom above its competing phases of other formulas, which is within the functional's error, so it is taken as level with them, which narrows the chemical potentials' range or fixes them.", "Where a closed shell's last filled and first empty orbitals lay close in energy and were at least partly localised, our DFT code relaxed it in r²SCAN both without spin and as a triplet. For the charge of +1, where they lay 0.31 eV apart, the triplet was then relaxed in VASP too, and there it lies 0.07 eV lower than the closed shell, and so takes its place. So the spin at +1 is unsure in r²SCAN. No state with opposed spins and no net moment was sought.", "At a charge of +3 the defect can capture an electron from the conduction-band bottom, which frees 1.22 eV. The energy that the atoms then give to phonons is uncertain, since before they move the captured carrier may lie partly in a band, so it isn't given, and nor is what follows from it. Any error in HSE06's gap passes into these energies.", "Much of the conduction-band bottom lies on La, whose 4f levels r²SCAN misplaces, so the defect's levels are less sure than usual.", "With the Fermi level at the valence-band top, O on N's site and a distant vacancy of O together may cost less, so there this vacancy may turn into such a pair.", "These numbers aren't settled, and are only for information. With the Fermi level at the valence-band top, the formation energy came out at 1.71 eV or less at a charge of 0. A bound isn't a run's energy, but that of the next charge with a weakly bound carrier added.", "N₂ and O₂ are taken as no richer than at 1000 K and 1 bar, and all else is at 0 K. With the Fermi level less than 1.22 eV above the valence-band top its energy is below zero, so it would form until it had pushed the Fermi level back.", "Each charge's spin was chosen in PBEsol, unless a triplet was run as above, and at a k-point that splits degenerate levels, so a higher one may be the true one."]}, "run_times": {"this_property": ["Our DFT code, r²SCAN single point (24 atoms, 24 k-points): 19 s on 4 vCPUs (Intel Xeon).", "Our DFT code, HSE06 single point with band energies (24 atoms, 24 k-points, bands at 3 k-points): 4.4 min on 32 vCPUs (Intel Xeon).", "Our DFT code, r²SCAN single point with band energies (24 atoms, 40 k-points, bands at 4 k-points): 13 s on 16 vCPUs (Intel Xeon).", "Our DFT code, r²SCAN DFPT Γ-point phonons, permittivity and Born charges with their ground state (24 atoms, 40 k-points, 160-point k-mesh for the field's response in a reduced basis): 66 min on 16 vCPUs (AMD EPYC).", "pydefect, finite-size charge corrections, 13 runs: 1 to 4 s each on 4 vCPUs, summing to 25 s.", "Our DFT code, r²SCAN relaxation of a supercell's atoms, to compare its spins (71 atoms, 1 k-point, 3 steps): 2.7 min on 4 vCPUs (Intel Xeon).", "Our DFT code, r²SCAN relaxation of a supercell's atoms, to compare its spins (71 atoms, 1 k-point, spin-polarised, 6 steps): 5.5 min on 16 vCPUs (Intel Xeon).", "Its runs, timed or not, include those on the perfect crystal, and any on an element, but not those behind its hull of competing phases."]}}